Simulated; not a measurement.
{"formula": "Y2ScSnC", "space_group": "P4/mmm", "property": "optical response and colour of a metal", "method": {"name": "r²SCAN", "program": "dft", "known_error": "In our tests on 21 metals, its reflectance near 633 nm missed the measured one by 4 percentage points in the median, but by 19 to 28 in copper, TiN and AuAl₂, and in an earlier test by 38 in VN."}, "notes": ["The spectrum is that of independent particles, without local fields or spin–orbit coupling. The free electrons' damping isn't calculated, but taken as 0.1 eV. The transitions between bands are smeared by 0.1 eV, and their lifetimes, which would smooth peaks and dips, are left out.", "A reflectance is a flat surface's at normal incidence, and the colour is that of its mirror reflection in daylight. They and ε are means over polarisations. The film is free-standing and has that mean ε, and the sunlight is AM1.5G. The sphere is far smaller than the wavelength, and a value for a range is a mean over photon energy.", "The lowest plasmon is taken as the first energy at which ε₁ rises through zero with an ε₂ under 2, or under 5 if that zero is sharp. The strongest peak of energy loss can lie far higher. Over 8 eV ε₁ often grazes zero, so the plasmon can be many eV wide, and another zero could have counted. Its energy hasn't been tested against measurement."], "values": {"unscreened_plasma_energy_of_free_electrons_eV": 3.0, "polarisation_of_plasmon_and_onset": "none, as they are those of the mean ε", "lowest_plasmon_eV": 14.2, "interband_onset_eV": 0.57, "reflectance_percent": {"450 nm": 43, "550 nm": 44, "633 nm": 46, "650 nm": 46}, "permittivity_at_633_nm": {"ε1": 7.1, "ε2": 16}, "interband_ε2": {"0.5 eV": 0.33, "0.75 eV": 4.7, "1 eV": 11, "1.25 eV": 21, "1.5 eV": 14, "2 eV": 16, "3 eV": 15, "5 eV": 6.9}, "colour_CIELAB": {"L*": 72, "a*": 1, "b*": 2, "C*": 2}, "sunlight_absorbed_by_an_opaque_piece_percent": 55, "daylight_through_a_10_nm_film_percent": 29, "width_of_hyperbolic_range_eV": 0.0, "absorption_of_a_small_sphere_in_water_um2_per_um3": {"400 to 700 nm": 13, "700 to 1350 nm": 4.5}, "mean_interband_ε2_from_800_to_2500_nm": 11}, "structure": {"cell": {"a": 4.881, "c": 4.569}, "sites": [["Y", "2e", 0, 0.5, 0.5], ["Sc", "1a", 0, 0, 0], ["Sn", "1c", 0.5, 0.5, 0], ["C", "1b", 0, 0, 0.5]], "relaxed_in": "r²SCAN", "starting_structure": "a calculated one from the Alexandria database"}, "ground_state": {"method": "r²SCAN", "program": "dft", "energy_above_hull_meV_per_atom": 19, "magnetic_order": "none"}, "notes_on_the_results": {"notes": ["The free electrons' plasma energy is 3.00 eV (3.0 across c and 3.1 along c). The mean ε₁ first rises through zero at 0.60 eV, but with an ε₂ of 5.5 that is too damped to count as a plasmon. The lowest zero that is sharp, or has little loss, is the plasmon at 14.20 eV. By axis, the lowest plasmons are: 0.62 eV across c and none under 8 eV (a zero at 0.57 eV is too damped) along c.", "Up to 8 eV, the mean ε₂ of the transitions between bands has 5 peaks, of which the lowest in energy and the most prominent are 21 at 1.2 eV, 18 at 1.8 eV, 16 at 2.9 eV and 15 at 3.6 eV. It first reaches 1 at 0.57 eV. A clear window, in which it stays under 1 just above the plasmon, is looked for only where the plasmon lies under 5 eV.", "At 633 nm, depending on the polarisation, it reflects 45% across c and 49% along c, a contrast of 4 points.", "Between 0.5 and 5 eV, a small sphere of it in water absorbs with its most prominent peak at 0.58 eV, where its cross-section for each volume is 11 μm² per μm³ and ε is −3.4 + 4.6i for the polarisation that absorbs most. By 5 eV that cross-section has risen further, to 76. The sphere's plasmon needs ε₁ near −3.5 and a small ε₂.", "From 3.64 eV to 4.13 eV, ε₁ is negative for one polarisation and positive for another, and that is the widest of several such stretches. But to count as hyperbolic it has to be larger in size than ε₂ in both, and no such range is 0.05 eV wide. Within that stretch it comes nearest at 3.90 eV, where ε is −1.7 + 12i across c and 1.7 + 12i along c."]}, "run_times": {"this_property": ["r²SCAN single point with independent-particle optics (5 atoms, 588 k-points, 294-point k-mesh for the optics, 74 bands, k·p interpolation between the k-points): 26 s on 4 vCPUs (AMD EPYC)."]}}